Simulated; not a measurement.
{"formula": "Cs3HgCl5", "space_group": "Pnma", "property": "refractive index and optical absorption", "method": {"name": "r²SCAN+rVV10 by independent particles, moved to HSE06's gap, without excitons, local fields, phonons or spin–orbit coupling", "program": "dft", "known_error": "In our tests on 54 crystals with direct gaps over 1.2 eV, it missed the refractive index measured below the gap by 3% on average, while Abbe numbers were about a quarter too high, and absorption near the edge was often only half the measured."}, "notes": ["If p, d or f levels of Hg form a band edge, spin–orbit coupling mixes them, which can brighten a weak or forbidden transition, though not one that parity forbids, and can shrink the spread between polarisations.", "The onsets rest on HSE06's gap, which is too narrow in such halides, and leave out excitons, which lower a real edge and so take back part of that error. In our tests on five, that gap lay from 1.5 eV under the measured edge of absorption to 0.3 above it.", "The remaining notes are on the crystal's structure and ground state.", "The gap of a halide in r²SCAN+rVV10 is typically 25 to 35% too narrow, by our tests."], "structure": {"cell": {"a": 8.689, "b": 10.808, "c": 13.346}, "sites": [["Cs", "4c", 0.0844, 0.25, 0.0504], ["Cs", "8d", 0.0849, 0.0203, 0.3343], ["Hg", "4c", 0.2126, 0.25, 0.6174], ["Cl", "4c", 0.1122, 0.25, 0.7932], ["Cl", "4c", 0.3296, 0.25, 0.2609], ["Cl", "4c", 0.4644, 0.25, 0.9896], ["Cl", "8d", 0.1875, 0.5452, 0.0697]], "relaxed_in": "r²SCAN+rVV10", "starting_structure": "a calculated one from the Materials Project"}, "values": {"refractive_index_at_long_wavelengths": 1.7, "electronic_permittivity": 2.9, "refractive_index_at_589_nm": 1.73, "refractive_index_at_589_nm_by_polarisation": {"along a": 1.71, "along b": 1.76, "along c": 1.73}, "birefringence_at_long_wavelengths": 0.041, "birefringence_at_589_nm": 0.045, "abbe_number": 32, "onset_of_direct_absorption_at_1_per_μm_eV": 4.34, "onset_above_band_gap_eV": 0.08, "onset_of_direct_absorption_at_10_per_μm_eV": 4.84, "direct_absorption_at_589_nm_per_μm": 0, "efficiency_of_an_ideal_solar_cell_0.5_μm_thick_by_direct_absorption_percent": 0.0}, "ground_state": {"method": "r²SCAN+rVV10", "program": "dft", "energy_above_hull_meV_per_atom": 8, "magnetic_order": "none"}, "notes_on_the_results": {"notes": ["Every transition is moved up by 0.92 eV, which makes the least direct gap 4.25 eV, as in HSE06. That is also its band gap.", "The transition across r²SCAN+rVV10's least direct gap, at Γ, is weak: its Kane energy 2|p|²/m is 0.42 eV, as a mean over polarisations (0.00 along a, 0.00 along b and 1.3 along c). The first transition at that point whose mean Kane energy is 1 eV or more lies 0.38 eV higher.", "Some polarisation reaches 1 per μm at 4.27 eV, and at 4.50 eV all of them do, a spread of 0.23 eV. By axis, it is first reached at 4.35 eV along a, 4.50 eV along b and 4.27 eV along c.", "Up to 11 eV, the mean ε₂, smoothed by 0.1 eV, has peaks of 1.8 at 5.4 eV, 1.4 at 6.6 eV and 3.6 at 10.1 eV."]}, "run_times": {"this_property": ["HSE06 single point with band energies (36 atoms, 4 k-points, bands at 6 k-points): 42 s on 32 vCPUs (AMD EPYC).", "r²SCAN+rVV10 single point with independent-particle optics (36 atoms, 16 k-points, 377 bands, k·p interpolation between the k-points): 71 s on 16 vCPUs (AMD EPYC).", "r²SCAN+rVV10 single point with independent-particle optics (36 atoms, 16 k-points, 1 k-point for the optics, 85 empty bands): 48 s on 16 vCPUs (AMD EPYC).", "Together these used 54 vCPU-minutes."]}}